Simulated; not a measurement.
{"step": "BH3* + F* → BH2* + HF*", "face": "W(110)", "about": "Part of a network of reactions for the thermal atomic layer deposition of W on itself. The slab was cut from the crystal at rev-vdW-DF2's lattice (a = 3.172 Å), and is 6.7 Å thick, with its lowest 50% of atoms held. In rev-vdW-DF2's tests of this slab with Cl, CO and an adatom, a finer k-mesh than the energies' moved an energy of adsorption by up to 0.04 eV (2.1%), a wider cell (where the site was the same) by 0.010 eV (0.5%), and more held layers by 0.02 eV (0.8%), where the percentages are of those energies' mean size.", "method": "Plane-wave PAW DFT in our DFT code. rev-vdW-DF2 made the structures and vibrations, from starts that learned potentials proposed, and r²SCAN+rVV10, optB88-vdW and RPBE are single points on those structures. optB88-vdW is close kin to rev-vdW-DF2, so their agreement shows little, and RPBE has no dispersion, so it binds large fragments too weakly. A star marks what is adsorbed. Each fragment is alone in its cell on a clean face, where a film that grows is crowded and rough. Energies are electronic, with no zero-point energy unless they say so. The slab is W64, with its lowest 32 atoms held, in a cell of 1.14 nm² by 22.5 Å, with a dipole correction. Its k-mesh is 3×3 for structures and 3×3 for energies, which are extrapolated from a Gaussian smearing of 0.2 eV. Each energy had a search for lower electronic states. rev-vdW-DF2's also tested for a magnet, and the other methods have spin only where it found one. Wavenumbers are with the slab held still, so by the reduced mass the stretch of a bond to one of its atoms is too low, by up to about half where that atom is much the lighter. Reactants and products are each at their lowest found, and apart, from runs that aren't among those timed here. Atoms count as bonded within 1.22 times the sum of their covalent radii plus 0.1 Å, and hollows of different stacking aren't told apart.", "search": "The learned potential PET-MAD began 18 scans and 40 guesses with the bonds half made, and refined the lowest, which it also tried at 24 other places. Another learned potential climbed from 32 copies of the lowest tops. DFT tried 4 of the lowest paths, and a lower one may exist. Moves between sites and conformers are taken to be faster than the step. One calculator jumped between all these structures, which is the likely cause of any warning on its trajectory's energy.", "known_errors": ["Against 15 barriers of small molecules on Ru, Rh, Ir and NiAl, derived from measurements (three are those of functionals that match molecular beams, one of them RPBE), the mean absolute error was 0.41 eV (46% of the mean size) in rev-vdW-DF2, 0.50 (55%) in r²SCAN+rVV10, 0.35 (39%) in optB88-vdW and 0.16 (18%) in RPBE. On average rev-vdW-DF2 put the 7 from the gas 0.56 eV (77%) too low, the 5 splittings on the surface 0.29 eV (31%) too low and the 3 recombinations 0.28 eV (22%) too high. In rev-vdW-DF2, 29 differences between them of over 0.2 eV (0.87 on average) were 58% off, and 86% had the right sign. So rev-vdW-DF2 missed our pass mark (0.2 eV and 25%, with differences under 50% off and 85% right in sign). RPBE met it. Trends between faces are barely tested. No measured case had a halogen, a precursor or a large ligand, or was on Mo or a silicide.", "A random 162 steps were searched again on PET-MAD alone, about three times as hard and from another seed. In rev-vdW-DF2 its top was over 0.1 eV lower (about 14% of a typical barrier) in 24, and that much higher in 11. Only 10 of the lower ones were converged saddles that lead to the products, and those were at most 0.5 eV lower.", "As a test of the program alone, VASP made r²SCAN+rVV10 single points on the same structures for 1099 steps of smaller fragments without spin. Its barriers differed from our DFT code's by a mean 0.004 eV (0.6% of their mean size), and by at most 0.03."], "outcome": "The top is a saddle that was converged on DFT's forces, with a negative curvature along its mode. DFT relaxations from its two sides gave the structures before and after it. Those could stop at 0.05 eV/Å, so either may be a shelf and no true minimum.", "top_above_the_reactants_eV": {"rev-vdW-DF2": 1.68, "r²SCAN+rVV10": 1.79, "optB88-vdW": 1.75, "RPBE": 1.61, "range": "0.18 eV, 11% of their mean size (0.11 eV without RPBE)"}, "reaction_energy_eV": {"rev-vdW-DF2": 1.39, "r²SCAN+rVV10": 1.42, "optB88-vdW": 1.46, "RPBE": 1.19, "range": "0.27 eV, 20% of their mean size (0.07 eV without RPBE)", "signs": "agree"}, "rates": {"about": "By transition-state theory, at kT/h over the highest in free energy of the top and the two sides, with no tunnelling, diffusion or count of equivalent paths. Where two fragments meet, a constant is per site, and is to be multiplied by both coverages. The adsorbate's atoms vibrate harmonically on a rigid slab, with imaginary modes and those under 50 cm⁻¹ raised to that, which understates the entropy of what is loosely bound.", "°C": [200, 300, 400], "forward": {"rev-vdW-DF2_zero_point_change_to_the_top_eV": -0.08, "rev-vdW-DF2_prefactor_over_the_top_at_300_°C_per_s": "6.1e+12", "log10_rate_constant_per_s": {"rev-vdW-DF2": [-4.4, -1.4, 0.8], "r²SCAN+rVV10": [-5.6, -2.3, -0.1], "optB88-vdW": [-5.1, -2.0, 0.3], "RPBE": [-3.7, -0.8, 1.3], "range": [1.9, 1.5, 1.4], "range_without_RPBE": [1.2, 0.9, 0.9]}}, "backward": {"rev-vdW-DF2_zero_point_change_to_the_top_eV": -0.03, "rev-vdW-DF2_prefactor_over_the_top_at_300_°C_per_s": "1.3e+11", "log10_rate_constant_per_s": {"rev-vdW-DF2": [8.4, 8.8, 9.1], "r²SCAN+rVV10": [7.6, 8.1, 8.5], "optB88-vdW": [8.4, 8.8, 9.0], "RPBE": [7.0, 7.6, 8.1], "range": [1.4, 1.2, 1.0], "range_without_RPBE": [0.8, 0.7, 0.6]}}}, "in_rev-vdW-DF2": {"apart": {"BH3*": "B to 3 W; H to 1 W (×3)", "F*": "F to 2 W", "BH2*": "B to 4 W; H to 1 W (×2)", "HF*": "F to 1 W"}, "along_the_path": {"before": {"eV_against_the_top_on_the_structures_mesh": -1.71, "parting_B1–H2_Å": 1.27, "forming_H2–F5_Å": 2.68, "bonded": "B to 3 W; H to 1 W (×3); F to 1 W"}, "top": {"eV_against_the_top_on_the_structures_mesh": 0.0, "parting_B1–H2_Å": 1.78, "forming_H2–F5_Å": 1.08, "bonded": "B to 3 W; H to 1 W (×2); F to 1 W"}, "after": {"eV_against_the_top_on_the_structures_mesh": -0.01, "parting_B1–H2_Å": 2.01, "forming_H2–F5_Å": 1.0, "bonded": "B to 3 W; H to 1 W (×2); F to 1 W"}}, "at_the_top": {"bonds_to_the_slab_Å": {"B1–W(s)": [2.25, 2.26, 2.27], "H3–W(s)": [2.0], "H4–W(s)": [1.97], "F5–W(s)": [2.24]}, "own_bonds_Å": {"B1–H3": 1.28, "B1–H4": 1.29, "H2–F5": 1.08}, "bader_charge_e": -1.04, "bader_charges_e": {"B1": 0.19, "H2": 0.5, "H3": -0.51, "H4": -0.5, "F5": -0.72}, "work_function_eV": {"clean": 5.02, "with_it": 5.05}, "d_band_centre_of_the_bonded_atoms_when_clean_eV": 0.0, "largest_move_of_a_slab_atom_Å": 0.12, "wavenumbers_cm-1": "239i 127 209 385 395 504 578 673 742 811 880 1138 1458 1897 1969", "structure_Å": "B1 0.00 0.00 1.50; H2 0.96 -1.37 2.12; H3 1.03 0.63 1.94; H4 -1.04 0.62 1.96; F5 1.96 -1.72 2.30; W(s) -0.46 -1.66 0.04; W(s) -1.42 0.98 0.06; W(s) 1.40 0.98 0.00; W(s) 2.34 -1.69 0.09"}}, "run_times": ["a search for a fragment's poses with the learned potential PET-MAD (68 atoms): 71 s on 16 vCPUs (AMD EPYC).", "a search for a step's saddles with the learned potential PET-MAD (69 atoms): 1,014 s on 16 vCPUs (AMD EPYC).", "rev-vdW-DF2 search for a saddle and its ends in our DFT code, with the learned potential PET-MAD choosing the steps, 2 runs (69 atoms): 884 to 1,328 s each on 16 vCPUs (AMD EPYC, Intel Xeon).", "rev-vdW-DF2 relaxation of a slab in our DFT code (64 atoms): 78 s on 16 vCPUs (Intel Xeon).", "rev-vdW-DF2 single point on a slab in our DFT code, with a search for lower electronic states, 3 runs (64 to 69 atoms): 35 to 397 s each on 16 vCPUs (AMD EPYC, Intel Xeon).", "r²SCAN+rVV10 single point on a slab in our DFT code, with a search for lower electronic states, 2 runs (64 to 69 atoms): 157 to 196 s each on 16 vCPUs (AMD EPYC, Intel Xeon).", "optB88-vdW single point on a slab in our DFT code, with a search for lower electronic states, 2 runs (64 to 69 atoms): 75 to 141 s each on 16 vCPUs (AMD EPYC, Intel Xeon).", "RPBE single point on a slab in our DFT code, with a search for lower electronic states, 2 runs (64 to 69 atoms): 36 to 40 s each on 16 vCPUs (AMD EPYC).", "searches for saddles and their ends with a learned potential, and not DFT (69 atoms): 14 s on one shared H100.", "rev-vdW-DF2 force constants of an adsorbate by finite differences in our DFT code (69 atoms): 3,180 s on 16 vCPUs (Intel Xeon)."]}